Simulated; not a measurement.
{"formula": "K2CeCl8", "space_group": "C2/m", "property": "relaxed structure and formation energy", "method": {"name": "r²SCAN+rVV10", "program": "dft", "known_error": "On compounds with a large volume per atom in our tests, it missed measured formation enthalpies by 0.06 eV per atom and volumes by 1.7% on average. Its competing phases and elements may have used any of our builds. Put on one zero, their energies agreed within 0.13 meV per atom in nine of ten, but about one magnetic run in fifty ended in another state."}, "notes": ["A learned potential took the relaxation's first steps, and DFT finished it. No distortion of lower symmetry was looked for, except any that an order of spins or orbitals brings, so the crystal may be unstable against one.", "The hull is built from a list of measured and predicted phases of these elements, in the same method. Most of those were relaxed by a learned potential and then loosely by DFT, which in a few left the potential's cell as it was.", "A label such as Cl1 counts that element's sites, in the structure's order.", "The formation energy is relative to bcc K, fcc Ce and Cl₂ molecules.", "Our list of phases has no other structure of this formula, so none was compared.", "The gap of a halide in r²SCAN+rVV10 is typically 25 to 35% too narrow, by our tests."], "structure": {"cell": {"a": 11.24, "b": 9.077, "c": 7.869, "beta": 115.58}, "sites": [["K", "4i", 0.2648, 0, 0.6207], ["Ce", "2a", 0, 0, 0], ["Cl", "4i", 0.2286, 0, 0.9836], ["Cl", "4i", 0.4248, 0, 0.3658], ["Cl", "8j", 0.0889, 0.197, 0.2714]], "relaxed_in": "r²SCAN+rVV10", "before_relaxation": {"source": "a calculated one from the Alexandria database", "space_group": "C2/m", "cell": {"a": 12.593, "b": 9.315, "c": 7.767, "beta": 118.32}, "sites": [["K", "4i", 0.2718, 0, 0.6392], ["Ce", "2a", 0, 0, 0], ["Cl", "4i", 0.2048, 0, 0.9817], ["Cl", "4i", 0.422, 0, 0.3684], ["Cl", "8j", 0.0911, 0.1963, 0.2779]]}}, "values": {"formation_energy_eV_per_atom": -1.913, "energy_above_hull_meV_per_atom": 39, "cohesive_energy_eV_per_atom": 3.43, "band_gap_eV": 1.54, "gap_is_direct": true, "least_direct_gap_eV": 1.54, "density_g_per_cm3": 2.3, "volume_Å3_per_atom": 32.92, "magnetic_order": "none", "dimensions_of_bonding": 3, "is_polar": false, "nearest_neighbours_Å": {"Cl–Cl": 2.06, "Ce–Cl": 2.63, "K–Cl": 3.05}, "neighbours": {"K": "7 Cl at 3.05 to 3.44 Å", "Ce": "6 Cl at 2.63 Å [CeCl₆ octahedron, angles 86 to 94°]", "Cl1": "1 Ce at 2.63 Å and 1 K at 3.05 Å", "Cl2": "1 Cl at 2.06 Å and 2 K at 3.22 and 3.44 Å", "Cl3": "1 Ce at 2.63 Å and 2 K at 3.13 and 3.16 Å"}, "lowest_mixture_of_other_formulas": [{"formula": "K2CeCl6", "space_group": "P2_1/c", "share_of_atoms": 0.818, "formation_energy_eV_per_atom": -2.339, "structure_is_from": "Alexandria"}, {"formula": "Cl2", "space_group": "Cmce", "share_of_atoms": 0.182, "formation_energy_eV_per_atom": -0.207, "structure_is_from": "the Materials Project"}], "energy_above_that_mixture_meV_per_atom": 39}, "notes_on_the_results": {"notes": ["No moments survive from a start with parallel spins.", "The band gap is direct, at the zone-boundary point k = (0, 0, 0.5). The conduction bands are as low at the zone-boundary point k = (1, 0, 0), to within 0.01 eV. Here k is in the reciprocal axes of the conventional cell."]}, "run_times": {"relaxation_and_ground_state": ["The learned potential PET-MAD, first guess at the structure, which DFT may not use (11 atoms): 10 s on 4 vCPUs (AMD EPYC).", "r²SCAN+rVV10 single point (11 atoms, 24 k-points, spin-polarised): 26 s on 4 vCPUs (Intel Xeon).", "r²SCAN+rVV10 single point (11 atoms, 100 k-points): 11 s on 16 vCPUs (Intel Xeon).", "r²SCAN+rVV10 relaxation, 2 runs (11 atoms): 8 s (36 k-points, 2 steps) and 13 s (24 k-points, 10 steps) on 16 vCPUs (Intel Xeon).", "r²SCAN+rVV10 single point with band energies (11 atoms, 36 k-points, bands at 63 k-points): 19 s on 16 vCPUs (Intel Xeon).", "r²SCAN+rVV10 single point with band energies (11 atoms, 36 k-points, bands at 21 k-points): 18 s on 4 vCPUs (Intel Xeon).", "Together these used 17 vCPU-minutes."]}}